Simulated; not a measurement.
{"material": "amorphous C₄₅Si₂₆H₂₂N₇ at 2.226 g/cm³", "family": "covalent amorphous films", "design": {"base": "C", "second": "Si", "second_percent": 26, "third": "N", "third_percent": 7, "fourth": "H", "fourth_percent": 22, "packing": 86}, "nominal_atomic_percent": {"C": 45.0, "H": 22.0, "N": 7.0, "Si": 26.0}, "method": "One cell of this glass, which learned potentials quenched from the melt and DFT then relaxed. One cell's values scatter about the glass's. Springs hindered gas molecules from forming while it was hot, and where there is Si they also hinder any O from bonding to C or H. The density is an input. So fast a quench leaves far more dangling bonds than a real film has, and the composition may really crystallise or unmix. VASP then calculated the cells in r²SCAN+rVV10 at one k-point, without spin. A cell counts as relaxed if no force is over 0.15 eV/Å. A learned potential proposes how the ions follow a strain or a field, and directions in which it slides are pinned. That can leave one cell's modulus a fifth too high. The moduli are Voigt's averages, an upper bound. Neighbours are counted within 0.4 Å of the sum of their covalent radii but not across four-membered rings, and their means are over the atoms other than hydrogen. The mean bond length averages each kind of bond's median, and leaves out bonds to hydrogen. The formation energy is from the elements' crystals and molecules, whose runs had their own cutoff and k-meshes, with no correction. The electrons' responses are plain r²SCAN's. The spectrum is of independent electrons on a finer mesh, with the empty bands raised by HSE06's shift. The index is at 633 nm, from ε∞ in a finite field, with that spectrum's dispersion. A defect's absorption can pull a cell's index below √ε∞.", "check_against_measurements": {"summary": "Against measurements on deposited films, at their measured densities, this method's mean error, and its root-mean-square error in a change, were: Young's modulus 15% high and 31% (9 cases, and 4 with no value); index 31% high and 76% (10 cases, and 7 with no value); dielectric constant κ 4% low and 23% (13 cases, and 1 with no value). Over amorphous materials of all sorts, they were 1% high and 2% for 50 bond lengths, and 1% high and 13% for 53 coordination numbers. The index did no better than predicting no change. No formation energy or thermal conductivity was compared.", "properties": {"Young's modulus": {"bar": "missed, with an error in a change of 31%, against a bar of 22% and 143% for predicting no change", "least_change_taken_as_resolved": "37%"}, "dielectric constant κ": {"bar": "missed, with an error in a change of 23%, against a bar of 15% and 40% for predicting no change", "least_change_taken_as_resolved": "27%"}, "mean bond length": {"bar": "missed, with an error in a change of 2.7% among films, against a bar of 2% and 22% for predicting no change", "least_change_taken_as_resolved": "4%"}, "mean coordination number": {"bar": "missed, with an error in a change of 13% (15% among films), against a bar of 10% and 69% for predicting no change", "least_change_taken_as_resolved": "17%"}}, "failed": {"refractive index": "an error in a change of 76%, against a bar of 3.5% and 18% for predicting no change"}}, "atoms_in_the_cell": {"C": 52, "H": 25, "N": 9, "Si": 30}, "density_g_per_cm3": 2.226, "youngs_modulus_gpa": 145.991, "mean_coordination": 3.527, "mean_bond_length_angstrom": 1.762, "formation_energy_ev_per_atom": 0.103, "pressure_gpa": 1.154, "bulk_modulus_gpa": 100.144, "shear_modulus_gpa": 58.07, "hse06_gap_between_levels_at_gamma_ev": 0.347, "failures": ["It gave no response to a field. Its gap in r²SCAN is under 0.25 eV, which is too narrow for a finite field."], "structure_from_the_learned_potential": {"cubic_cell_side_angstrom": 10.648, "positions_angstrom": {"C": [[9.767, 9.124, 9.226], [7.193, 6.805, 0.1], [1.717, 0.787, 10.152], [7.528, 3.685, 4.128], [1.62, 3.719, 7.993], [4.328, 0.035, 7.711], [7.18, 0.637, 7.177], [3.505, 4.633, 1.059], [2.666, 4.163, 0.068], [6.231, 1.789, 5.182], [3.212, 5.902, 7.966], [9.092, 0.634, 2.493], [6.605, 7.668, 7.976], [6.539, 8.392, 6.682], [3.947, 7.107, 8.157], [8.074, 6.71, 9.721], [3.879, 1.422, 4.469], [6.042, 0.964, 6.285], [5.409, 6.889, 8.382], [7.964, 1.36, 1.816], [3.662, 10.063, 8.551], [6.773, 0.403, 1.692], [0.408, 7.9, 1.27], [0.744, 7.011, 3.529], [6.603, 9.969, 2.626], [1.213, 9.39, 3.092], [5.234, 2.976, 3.178], [7.869, 7.574, 8.548], [0.971, 1.768, 9.944], [4.979, 3.893, 8.674], [7.173, 3.831, 0.82], [5.493, 9.183, 2.859], [9.983, 1.8, 7.274], [7.559, 2.498, 5.145], [8.661, 5.81, 2.481], [8.376, 6.275, 5.438], [1.236, 8.214, 3.994], [0.965, 1.685, 4.169], [0.628, 9.142, 1.766], [0.48, 6.779, 2.146], [5.339, 5.504, 5.673], [7.939, 3.419, 8.578], [0.306, 6.471, 8.98], [2.383, 4.131, 3.622], [2.498, 5.172, 4.473], [10.571, 3.456, 1.622], [9.0, 8.466, 7.99], [3.633, 0.899, 5.706], [4.709, 0.658, 6.587], [5.154, 2.009, 4.283], [9.26, 3.62, 9.424], [5.707, 5.89, 2.647]], "H": [[6.82, 0.498, 8.202], [0.526, 10.02, 1.136], [1.256, 1.966, 5.182], [5.578, 8.88, 6.511], [9.013, 9.439, 9.954], [8.62, 5.868, 6.423], [10.267, 10.035, 8.883], [9.025, 7.142, 5.273], [1.884, 3.311, 7.009], [8.74, 9.743, 5.473], [8.933, 0.443, 3.558], [4.896, 1.622, 9.264], [8.765, 6.891, 2.607], [2.641, 0.621, 6.034], [3.221, 9.401, 5.468], [8.324, 1.806, 4.762], [0.084, 1.067, 4.288], [7.703, 4.373, 8.08], [10.028, 1.163, 2.391], [9.216, 10.306, 2.024], [7.5, 9.715, 3.187], [6.499, 7.645, 0.083], [5.548, 6.428, 9.368], [10.546, 1.159, 6.606], [0.601, 10.135, 3.607]], "N": [[2.014, 8.641, 9.831], [2.626, 2.096, 1.852], [3.508, 7.64, 1.602], [2.54, 10.043, 2.89], [10.373, 4.412, 4.402], [1.469, 8.481, 7.12], [4.123, 10.227, 0.647], [0.478, 6.179, 6.423], [5.622, 1.671, 9.974]], "Si": [[3.789, 6.48, 4.966], [5.518, 7.521, 3.611], [4.211, 6.189, 1.612], [10.626, 7.51, 7.431], [7.996, 9.587, 6.749], [8.884, 2.945, 0.613], [2.728, 8.478, 8.283], [3.607, 3.418, 2.432], [6.989, 2.885, 2.433], [0.62, 3.351, 3.407], [0.079, 2.756, 8.546], [3.204, 4.175, 8.983], [8.768, 4.993, 4.131], [0.772, 5.69, 4.829], [1.398, 5.533, 7.78], [5.475, 0.564, 0.541], [2.486, 1.078, 3.261], [3.868, 9.204, 2.073], [1.518, 2.866, 0.734], [6.645, 6.947, 5.476], [9.579, 5.513, 9.836], [6.36, 3.272, 9.693], [10.168, 5.343, 1.454], [2.3, 8.255, 5.542], [0.442, 7.964, 10.067], [4.967, 5.206, 7.459], [5.849, 4.581, 4.069], [2.852, 10.073, 10.181], [8.269, 2.195, 7.085], [7.144, 5.583, 1.474]]}}, "structure_relaxed_by_dft": {"cubic_cell_side_angstrom": 10.648, "positions_angstrom": {"C": [[9.764, 9.144, 9.241], [7.185, 6.816, 0.12], [1.64, 0.744, 10.187], [7.523, 3.68, 4.128], [1.637, 3.712, 7.982], [4.302, 0.064, 7.708], [7.165, 0.616, 7.159], [3.442, 4.647, 1.052], [2.701, 4.125, 0.03], [6.236, 1.765, 5.157], [3.196, 5.904, 8.0], [9.148, 0.628, 2.488], [6.588, 7.693, 7.999], [6.529, 8.373, 6.674], [3.926, 7.106, 8.141], [8.054, 6.713, 9.725], [3.857, 1.445, 4.474], [6.032, 0.949, 6.268], [5.398, 6.877, 8.372], [8.03, 1.369, 1.8], [3.658, 10.08, 8.561], [6.825, 0.407, 1.7], [0.443, 7.88, 1.269], [0.756, 7.008, 3.524], [6.673, 9.941, 2.606], [1.202, 9.41, 3.09], [5.226, 2.97, 3.154], [7.85, 7.602, 8.569], [0.94, 1.749, 9.932], [5.011, 3.873, 8.669], [7.175, 3.81, 0.803], [5.535, 9.192, 2.866], [9.993, 1.822, 7.233], [7.564, 2.475, 5.129], [8.634, 5.802, 2.504], [8.385, 6.254, 5.476], [1.223, 8.225, 4.0], [0.949, 1.686, 4.198], [0.618, 9.14, 1.752], [0.51, 6.756, 2.143], [5.332, 5.531, 5.661], [7.952, 3.415, 8.559], [0.288, 6.481, 8.983], [2.401, 4.128, 3.676], [2.509, 5.187, 4.516], [10.575, 3.472, 1.616], [8.995, 8.492, 8.007], [3.605, 0.981, 5.734], [4.689, 0.699, 6.596], [5.148, 2.0, 4.264], [9.277, 3.621, 9.417], [5.675, 5.863, 2.634]], "H": [[6.812, 0.459, 8.188], [0.48, 10.015, 1.12], [1.268, 1.997, 5.199], [5.57, 8.87, 6.482], [9.018, 9.44, 9.993], [8.617, 5.834, 6.464], [10.263, 10.064, 8.909], [9.049, 7.113, 5.3], [1.87, 3.339, 6.971], [8.736, 9.699, 5.441], [8.966, 0.436, 3.551], [4.955, 1.599, 9.246], [8.737, 6.888, 2.64], [2.609, 0.728, 6.08], [3.168, 9.452, 5.474], [8.336, 1.788, 4.742], [0.073, 1.065, 4.349], [7.701, 4.376, 8.068], [10.09, 1.157, 2.397], [9.27, 10.295, 2.016], [7.587, 9.612, 3.109], [6.496, 7.67, 0.119], [5.497, 6.457, 9.381], [10.544, 1.124, 6.61], [0.593, 10.166, 3.588]], "N": [[2.027, 8.638, 9.801], [2.604, 2.096, 1.859], [3.539, 7.661, 1.581], [2.547, 10.045, 2.888], [10.372, 4.419, 4.418], [1.434, 8.514, 7.098], [4.146, 10.227, 0.645], [0.477, 6.171, 6.437], [5.676, 1.647, 9.961]], "Si": [[3.797, 6.524, 4.954], [5.544, 7.525, 3.608], [4.181, 6.188, 1.622], [10.605, 7.516, 7.425], [7.989, 9.576, 6.729], [8.882, 2.904, 0.606], [2.709, 8.504, 8.237], [3.574, 3.418, 2.466], [7.002, 2.883, 2.428], [0.618, 3.351, 3.428], [0.082, 2.779, 8.502], [3.243, 4.181, 8.927], [8.765, 4.99, 4.155], [0.781, 5.703, 4.832], [1.372, 5.533, 7.805], [5.525, 0.547, 0.547], [2.46, 1.078, 3.273], [3.891, 9.223, 2.089], [1.497, 2.849, 0.745], [6.673, 6.946, 5.462], [9.56, 5.51, 9.848], [6.388, 3.251, 9.681], [10.148, 5.363, 1.477], [2.267, 8.29, 5.532], [0.453, 7.962, 10.078], [5.002, 5.207, 7.469], [5.837, 4.575, 4.065], [2.853, 10.065, 10.206], [8.258, 2.187, 7.068], [7.135, 5.567, 1.477]]}}, "run_times": ["melt and quenches on learned NEPs in LAMMPS, and an anneal on PET-MAD-S 1.6, 6 runs (116 to 118 atoms): 5,197 to 6,045 s each on 4 vCPUs (AMD EPYC).", "r²SCAN+rVV10 relaxation in VASP, 6 runs (116 to 118 atoms): 348 to 1,263 s each on 16 vCPUs (AMD EPYC, Intel Xeon).", "r²SCAN response to a field in VASP, with no result, 2 runs: 54 to 85 s each on 16 vCPUs (AMD EPYC, Intel Xeon).", "r²SCAN+rVV10 elastic constants in VASP, 6 runs (116 to 118 atoms): 622 to 1,415 s each on 16 vCPUs (AMD EPYC, Intel Xeon).", "HSE06 levels in VASP, 4 runs (116 to 118 atoms): 76 to 223 s each on 16 vCPUs (AMD EPYC, Intel Xeon).", "r²SCAN optical spectrum in VASP, 4 runs (116 to 118 atoms): 444 to 744 s each on 16 vCPUs (AMD EPYC, Intel Xeon).", "r²SCAN response to a field in VASP, 2 runs (117 to 118 atoms): 1,592 to 2,150 s each on 16 vCPUs (AMD EPYC, Intel Xeon).", "r²SCAN response to a field in VASP (again, by damped steps, as the Born charges had missed their sum rule) (117 atoms): 6,638 s on 16 vCPUs (AMD EPYC).", "r²SCAN+rVV10 force constants in VASP, 2 runs (117 to 118 atoms): 566 to 916 s each on 16 vCPUs (AMD EPYC, Intel Xeon)."]}